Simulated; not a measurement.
{"material": "amorphous Hf₇₀La₂₃Al₇ oxynitride with 43% N", "nominal_atomic_percent": {"Al": 2.77, "Hf": 27.75, "La": 9.12, "N": 25.95, "O": 34.4}, "how_its_cells_were_made": "The learned potential PET-MAD-S 1.6 cooled 6 melts of about 100 atoms (starting temperature 4400 to 4500 K) at 97 to 99 K/ps, with its pressure corrected to DFT's, to 45% of their starting temperature, and then to 300 K in a few ps. VASP, in r²SCAN+rVV10 without spin, then relaxed each glass's atoms and volume at 0 K. Springs kept the hot anions from pairing. So fast a quench leaves more disorder than a real glass has, and the composition may really crystallise or unmix.", "cell": "Number 5 of 6. One cell's values scatter about the glass's.", "atoms_in_the_cell": {"Al": 3, "Hf": 28, "La": 9, "N": 26, "O": 35}, "structure": {"method": "A learned potential's quench, last relaxed in r²SCAN+rVV10 by our DFT code.", "cubic_cell_side_angstrom": 11.12, "positions_angstrom": {"Al": [[1.95, 9.64, 4.04], [4.61, 7.47, 10.76], [8.93, 10.38, 2.03]], "Hf": [[1.44, 8.97, 9.57], [4.66, 7.34, 4.68], [6.96, 8.68, 1.59], [9.73, 9.3, 4.82], [0.13, 1.01, 2.16], [2.81, 4.75, 4.69], [6.47, 1.42, 1.35], [1.16, 7.84, 6.62], [1.01, 4.01, 1.52], [9.35, 8.44, 9.52], [3.85, 6.13, 7.82], [5.1, 2.25, 5.08], [6.36, 4.91, 6.5], [1.03, 5.98, 9.66], [2.53, 6.74, 1.96], [1.12, 2.14, 5.05], [3.33, 9.75, 1.04], [1.51, 0.91, 10.47], [3.4, 1.44, 2.65], [9.36, 3.02, 0.71], [4.64, 0.39, 10.05], [7.83, 7.02, 3.97], [3.22, 2.74, 7.6], [6.05, 10.31, 4.24], [6.5, 8.53, 8.0], [10.89, 4.96, 4.38], [8.78, 0.09, 10.27], [9.49, 6.53, 7.25]], "La": [[9.99, 3.3, 8.0], [3.68, 10.56, 6.78], [10.82, 10.92, 7.36], [7.12, 0.55, 7.41], [8.66, 1.87, 4.27], [10.14, 7.12, 1.48], [6.05, 4.7, 2.34], [7.08, 5.2, 9.92], [3.83, 3.95, 10.71]], "N": [[2.19, 8.73, 2.47], [2.9, 10.34, 10.26], [10.58, 8.32, 7.8], [3.1, 2.71, 4.37], [4.77, 1.59, 6.99], [7.13, 10.76, 2.49], [5.48, 4.72, 8.4], [10.63, 5.38, 8.5], [1.96, 5.35, 0.35], [8.92, 8.59, 3.05], [9.31, 0.87, 1.07], [8.03, 9.85, 8.75], [3.91, 6.0, 3.27], [6.04, 8.33, 3.51], [2.19, 7.23, 8.52], [11.08, 2.76, 3.25], [1.14, 5.6, 3.09], [8.0, 7.14, 8.71], [0.07, 7.64, 10.54], [8.7, 9.29, 0.39], [3.23, 1.84, 9.5], [0.05, 10.71, 9.79], [0.31, 2.35, 0.35], [0.58, 9.29, 5.2], [4.57, 0.44, 1.08], [1.12, 4.08, 5.66]], "O": [[6.79, 3.35, 5.3], [8.48, 7.76, 5.7], [10.92, 6.53, 5.7], [1.71, 0.4, 3.77], [7.89, 2.94, 2.16], [2.82, 3.02, 1.59], [2.97, 7.87, 0.12], [8.63, 3.42, 10.1], [1.78, 9.65, 7.64], [6.74, 0.9, 5.08], [10.23, 4.79, 1.07], [4.37, 0.26, 4.24], [2.67, 4.56, 8.6], [2.88, 6.5, 5.97], [5.03, 7.5, 9.08], [6.28, 5.85, 4.58], [6.77, 0.76, 10.48], [4.3, 4.25, 6.09], [1.81, 1.42, 6.93], [5.11, 5.94, 0.31], [5.92, 3.28, 0.41], [7.53, 6.68, 1.71], [3.4, 8.99, 5.0], [5.31, 10.24, 8.61], [8.32, 4.79, 7.05], [6.1, 9.63, 6.23], [9.11, 1.19, 8.57], [9.04, 5.44, 3.78], [8.91, 10.74, 5.85], [1.89, 0.33, 1.31], [10.07, 10.94, 3.34], [5.45, 6.96, 6.64], [10.34, 1.96, 5.95], [5.35, 2.33, 2.9], [5.28, 8.86, 0.52]]}}, "density": {"method": "The volume that VASP's r²SCAN+rVV10 gave after the learned potential's quench.", "known_error": "It was 4% from the measured density (root mean square) in 45 oxide glasses and dense films.", "g_per_cm3": 8.76}, "thermal_conductivity": {"method": "Calculated by the harmonic theory of Allen and Feldman, in r²SCAN+rVV10 without spin, by our plane-wave PAW DFT code. That relaxed the cell's atoms again at its volume, to 0.003 eV/Å, and found its force constants by perturbation theory, at 500 eV and Γ. They were interpolated to 4×4×4 wavevectors, with the long-ranged forces of the Born charges. A mode's diffusivity sums its couplings to the others by the heat flux, and we gave that sum's delta function a Gaussian's standard deviation of 1.1 meV, which is four spacings of the lower half of the modes. The modes have Bose–Einstein statistics, and the structure is frozen at every temperature. Anharmonicity, the long free paths of sound waves, any electrons' heat and a film's interfaces are left out.", "known_error": "It usually reads low, and it failed its check on films. For about 55 bulk oxide glasses at room temperature, it gave a median 0.8 of the measured value, and 0.65 to 1.1 for eight in ten. About a quarter of those were measured as diffusivities, which we multiplied by our own heat capacities. For 19 oxide and nitride films the median was 0.8 too, but that range was 0.5 to 1.6, and it predicted the changes between one laboratory's films no better than assuming none. In–Zn and In–Ga–Zn oxides read 0.45 to 0.75, and no oxide of Hf or Zr could be checked. Other temperatures are nearly unchecked, and the cold values can be much lower still, as Si₃N₄'s was at 100 K.", "at_300_k_w_per_m_k": 0.769, "along_x_y_and_z_at_300_k_w_per_m_k": [0.765, 0.778, 0.765], "by_temperature_w_per_m_k": {"100 K": 0.398, "150 K": 0.535, "200 K": 0.639, "250 K": 0.715, "300 K": 0.769, "400 K": 0.837, "500 K": 0.875, "600 K": 0.897}}, "dielectric_response": {"method": "Perturbation theory in r²SCAN+rVV10 by our DFT code, on a shifted 2×2×2 mesh, with the ions' part from the harmonic modes at Γ. One soft mode can dominate that part in a cell.", "known_error": "These weren't themselves checked against measurements. In 356 oxide cells both constants were a median 2% above those of a method in VASP, whose static constant erred by about 25% against measured oxides. That one was 1.6 to 1.8 times too high for five of nine films with much La or Zr, and only 0.4 to 0.6 of the four highest measured constants, those of Nb₂O₅, SrTa₂O₆, LaLuO₃ and a bismuth borate.", "electronic_dielectric_constant": 5.66, "static_dielectric_constant": 26.4, "mean_born_charges_e": {"Al": 2.82, "Hf": 4.76, "La": 4.36, "N": -3.3, "O": -2.71}}, "run_times": ["r²SCAN+rVV10 relaxation, perturbation theory with a field and Allen–Feldman sums in our DFT code (101 atoms): 976 s on 16 vCPUs (AMD EPYC)."]}